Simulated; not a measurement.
{"formula": "Cu2ZnGeS4", "space_group": "I-42m", "property": "piezoelectric response", "method": {"name": "r²SCAN, from the Berry phases and stresses of strained cells, the Born charges and the vibrations at Γ, at 0 K", "program": "dft", "known_error": "In our tests of r²SCAN on three crystals like wurtzite, d₃₃ was 2 to 20% from the measured one, and a soft crystal's coefficients, or those whose electrons' and atoms' parts largely cancel, can be much further off."}, "notes": ["The coefficients are the independent ones of one domain, in Voigt's notation, with x along a and y in the plane of a and b. e is for a held strain, and d for a free crystal.", "The remaining notes are on the crystal's structure and ground state.", "r²SCAN puts Cu's and Ag's filled d levels too high, so such a compound's gap is typically 0.6 to 1.1 eV too narrow, and can close."], "caution": "Some of these results are doubtful; see the notes after them.", "structure": {"cell": {"a": 5.28, "c": 10.626}, "sites": [["Cu", "4d", 0, 0.5, 0.25], ["Zn", "2a", 0, 0, 0], ["Ge", "2b", 0, 0, 0.5], ["S", "8i", 0.2422, 0.2422, 0.373]], "relaxed_in": "r²SCAN", "starting_structure": "a calculated one from the Materials Project"}, "values": {"largest_longitudinal_e_C_per_m2": 0.09, "largest_longitudinal_d_pC_per_N": 0.9, "largest_shear_d_pC_per_N": 1.9, "size_of_hydrostatic_d_pC_per_N": 0.0, "largest_longitudinal_g_mV_m_per_N": 9.2, "largest_thickness_coupling_k2_percent": 0.1, "largest_shear_thickness_coupling_k2_percent": 0.2, "largest_clamped_film_e31f_C_per_m2": 0.1, "largest_harvesting_figure_GPa": 0.1, "e_C_per_m2": {"e14": -0.1, "e36": -0.03}, "d_pC_per_N": {"d14": -1.9, "d36": -0.6}, "elastic_constants_GPa": {"C11": 114, "C12": 69.5, "C13": 68.2, "C33": 114, "C44": 51.4, "C66": 51.5}}, "ground_state": {"method": "r²SCAN", "program": "dft", "energy_above_hull_meV_per_atom": 0, "magnetic_order": "none"}, "notes_on_the_results": {"notes": ["The longitudinal e is largest in size along (x, y, z) = (0.58, 0.58, 0.58), at −0.09 C/m². Of that, +0.70 comes from the electrons with the atoms held, and −0.79 from the atoms' shifts.", "A plate's most nearly longitudinal thickness vibration has a coupling k² of up to 0.1%, with the plate's normal along (x, y, z) = (0.58, 0.58, 0.57). Along it, the static permittivity with the cell held is 10.5, and the stiffness against stretching is 152 GPa. A shear thickness vibration's k² is up to 0.2%, with the normal along the lattice's [110].", "In a film that its substrate holds in the plane, the transverse coefficient e₃₁,f, which is the charge on its faces for a stretch in the plane, is up to 0.10 C/m² in size, with the film's normal along a. The harvesting figure e₃₁,f²/ε is up to 0.1 GPa, with the normal along a, where the film's relative permittivity is 10.7.", "In size, the largest longitudinal d is 0.9 pC/N, along (x, y, z) = (0.58, 0.58, 0.58). The largest voltage coefficient g of a plate with electrodes on its faces, which is d over the free crystal's permittivity, both along its normal, is 9.2 mV m/N, along (x, y, z) = (0.57, 0.57, 0.58). The largest shear coefficient of any cut is 1.9 pC/N in size, with the field along a, and the shear in the plane normal to the field. The crystal isn't polar, so an equal pressure on all sides gives no polarisation.", "The electrons' and the atoms' parts largely cancel, so e and the figures that follow from it are rough."]}, "run_times": {"this_property": ["r²SCAN DFPT Γ-point phonons, permittivity and Born charges with their ground state (8 atoms, 245 k-points, 2,400-point k-mesh for the field's response in a reduced basis): 9.8 min on 16 vCPUs (AMD EPYC).", "r²SCAN single point with Berry-phase polarisation, 3 runs (8 atoms, 9×9×9 k-mesh): 53 to 79 s each on 4 vCPUs (AMD EPYC), summing to 3.5 min.", "r²SCAN single point with Berry-phase polarisation, 2 runs (8 atoms, 9×9×9 k-mesh): 23 to 24 s each on 16 vCPUs (AMD EPYC).", "Together these used 3.1 vCPU-hours."]}}